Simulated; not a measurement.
{"formula": "Nb2PS10", "space_group": "P2_12_12", "property": "effective masses", "method": {"name": "r²SCAN+rVV10 without spin–orbit coupling or phonons, as the bare bands' conductivity masses, averaged over each edge's carriers at 300 K", "program": "The DFT code and BoltzTraP2 26.3.1", "known_error": "In our tests against HSE06 with spin–orbit coupling, r²SCAN's mean masses were 8% off for the electrons of 12 semiconductors and 13% off for the holes of nine, which were mostly too light."}, "notes": ["The layers lie in the ab plane.", "A carrier's mass is the harmonic mean over directions.", "The distance to the next band is the least at one k-point, among the states within 0.1 eV of the edge.", "Values are capped at 50 mₑ. A heavier mass is only rough, and the interpolation's noise can make it far too light.", "Coordinates of k are in the reciprocal axes of the conventional cell.", "The remaining notes are on the crystal's structure and ground state.", "The gap in r²SCAN+rVV10 is typically 20 to 30% too narrow, by our tests."], "structure": {"cell": {"a": 12.991, "b": 13.84, "c": 7.195}, "sites": [["Nb", "4c", 0.0827, 0.2457, 0.4394], ["Nb", "4c", 0.2093, 0.748, 0.4314], ["P", "4c", 0.0571, 0.6539, 0.1226], ["S", "4c", 0.0601, 0.6187, 0.3997], ["S", "4c", 0.0663, 0.8128, 0.6464], ["S", "4c", 0.0655, 0.8765, 0.3901], ["S", "4c", 0.0716, 0.5327, 0.9455], ["S", "4c", 0.0736, 0.2718, 0.0804], ["S", "4c", 0.1508, 0.357, 0.6815], ["S", "4c", 0.1704, 0.1074, 0.5959], ["S", "4c", 0.1902, 0.7238, 0.0713], ["S", "4c", 0.2001, 0.3869, 0.4196], ["S", "4c", 0.2211, 0.1325, 0.3328]], "relaxed_in": "r²SCAN+rVV10", "starting_structure": "a measured one from the Crystallography Open Database"}, "values": {"electron_mass_mₑ": 1.9, "electron_masses_by_direction_mₑ": {"along c": 1.5, "along a": 1.9, "along b": 2.9}, "electron_mass_within_layers_mₑ": 2.3, "electron_density_of_states_mass_mₑ": 2.1, "effective_density_of_conduction_states_at_300_K_per_cm3": 7.8e+19, "conduction_bottom_at": "Γ", "distance_to_the_next_conduction_band_eV": 0.0, "hole_mass_mₑ": 2.9, "hole_masses_by_direction_mₑ": {"along b": 1.4, "along a": 3.3, "along c": "over 50"}, "hole_mass_within_layers_mₑ": 2.0, "hole_density_of_states_mass_mₑ": 6.1, "effective_density_of_valence_states_at_300_K_per_cm3": 3.8e+20, "valence_top_at": "near k = (0.44, 0, 0)", "distance_to_the_next_valence_band_eV": 0.0}, "ground_state": {"method": "r²SCAN+rVV10", "program": "dft", "energy_above_hull_meV_per_atom": 0, "magnetic_order": "none"}, "notes_on_the_results": {"notes": ["Holes, whose edge lies at a point near k = (0.44, 0, 0): 1.41 mₑ along b, 3.30 along a and 120 along c, with a harmonic mean of 2.94. Within the layers the mass runs from 1.41 mₑ along b to 3.30 along a, with a harmonic mean of 1.98. Their density-of-states mass, with all bands and valleys, is 6.12 mₑ. At the edge's own wavevector, the next band lies 0.01 eV lower. Among the states within 0.1 eV of the edge, that vertical distance falls to zero."]}, "run_times": {"this_property": ["r²SCAN+rVV10 single point with band energies, 7 runs (52 atoms, 8 k-points): from 46 s (bands at 1 k-point) to 23 min (bands at 320 k-points) on 16 vCPUs, summing to 96 min.", "BoltzTraP2, band interpolation and Boltzmann transport (52 atoms, 12 bands, 491 irreducible k-points): 10 s on 4 vCPUs (AMD EPYC).", "Together these used 26 vCPU-hours."]}}